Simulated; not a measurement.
{"formula": "PdGeSeS2", "space_group": "C2/m", "property": "point defect", "of": {"defect": "Ni on Pd's site"}, "method": {"name": "HSE06 supercell at one k-point, with the atoms held where r²SCAN+rVV10 left them after a search in PBEsol, and corrected for its size", "program": "VASP 6.6.1, with our DFT code for the band gap and the permittivities, and pydefect 0.10.1 for the correction", "known_error": "Twelve levels of V to Ni in five semiconductors, none an oxide or halide, lay 0.2 eV too near the valence band on average and up to 0.75; it binds localised holes less deeply than our study in r²SCAN, by up to 2 eV in the widest gaps."}, "notes": ["Charges from +2 to −2 were calculated, in a supercell of 50 atoms whose images lie 10.1 Å apart. There, at one mean-value k-point, away from Γ, VASP relaxed 22 defect structures with PBEsol, and then, with r²SCAN+rVV10, the best at each charge that the defect held. A relaxation stops, often at its first step in the second functional, once it is predicted to gain under 4 meV more in the first or 8 meV in the second, and that gain is counted. One that runs out of steps may have up to 50 meV left. The size correction (after Kumagai and Oba) uses a static permittivity of 6.4 to 11.7 by axis.", "Where Ni has a partly filled d or f shell, its levels are less sure, since its structures and spins come from semilocal functionals, and a hybrid too can misplace such a shell.", "An electron that might trap itself beside it wasn't sought. Only the nearest neighbours are listed, so longer bonds may be left out.", "The remaining notes are on the crystal's structure and ground state.", "The gap in r²SCAN+rVV10 is typically 20 to 30% too narrow, by our tests."], "caution": "Some of these results are doubtful; see the notes after them.", "structure": {"cell": {"a": 14.324, "b": 3.502, "c": 9.364, "beta": 107.33}, "sites": [["Pd", "4i", 0.1174, 0, 0.4823], ["Ge", "4i", 0.4152, 0, 0.1904], ["Se", "4i", 0.4118, 0, 0.7071], ["S", "4i", 0.1294, 0, 0.9646], ["S", "4i", 0.3251, 0, 0.3476]], "relaxed_in": "r²SCAN+rVV10", "starting_structure": "a calculated one from the Open Quantum Materials Database"}, "values": {"host_band_gap_eV": 2.04, "stable_charges": [1, 0], "transition_levels": [{"charges": "+1/0", "above_valence_band_eV": 0.03, "below_conduction_band_eV": 2.01}]}, "ground_state": {"method": "r²SCAN+rVV10", "program": "our DFT code", "energy_above_hull_meV_per_atom": 2, "magnetic_order": "none"}, "notes_on_the_results": {"notes": ["VASP then ran HSE06 on three of the defect's structures and on the perfect cell, with the atoms held. Those are the states that were stable in r²SCAN or might become so, with any other spin that lay lowest in PBEsol but that neither of the two could hold, and the hybrid hasn't tested any other charge. The valence-band top is the perfect cell's highest level, moved by r²SCAN's step from its k-point to the true top, and the gap of 2.0 eV is HSE06's by our DFT code.", "As the Fermi level rises through the gap, the defect's charge goes from +1 to 0. (+1/0) lies 0.03 eV above the valence-band top and 2.01 eV below the conduction-band bottom. No negative state was found to be stable in the gap.", "Counting from the valence-band top, the study from r²SCAN+rVV10's energies, in the same gap, has (+1/0) at 0.16 eV. That study's energy at a charge of +1 isn't plain r²SCAN's, whose self-interaction tends to spread a carrier. The trapped hole's energy is taken from its orbital, as calculated in the same structure without that carrier.", "At a charge of 0, it has 2 S at 2.20 Å and 2 Se at 2.33 Å, where Pd had 2 S at 2.34 Å and 2 Se at 2.44 Å. At a charge of +1, with one unpaired electron and 80% of the atoms' spin on one Ni, it has 2 S at 2.23 Å and 2 Se at 2.38 Å, where Pd had 2 S at 2.34 Å and 2 Se at 2.44 Å, and lies 0.3 Å off the site.", "The level (+1/0) lies so near the valence-band top that the charge +1 may not be stable."]}, "run_times": {"this_property": ["Our DFT code, r²SCAN single point, 2 runs (10 atoms): 11 s (60 k-points) and 23 s (225 k-points) on 4 vCPUs (AMD EPYC).", "Our DFT code, r²SCAN single point with band energies (10 atoms, 60 k-points, bands at 104 k-points): 9 s on 16 vCPUs (AMD EPYC).", "Our DFT code, r²SCAN single point with band energies, 2 runs (10 atoms, 60 k-points): 13 s (bands at 26 k-points) and 16 s (bands at 32 k-points) on 4 vCPUs (AMD EPYC).", "Our DFT code, HSE06 single point with band energies (10 atoms, 60 k-points, bands at 5 k-points): 2.2 min on 16 vCPUs (Intel Xeon).", "Our DFT code, r²SCAN single point with band energies (10 atoms, 96 k-points, bands at 4 k-points): 10 s on 4 vCPUs (Intel Xeon).", "Our DFT code, r²SCAN DFPT Γ-point phonons, permittivity and Born charges with their ground state (10 atoms, 60 k-points, further k-points of its own for the field's response): 56 s on 16 vCPUs (Intel Xeon).", "pydefect, finite-size charge corrections, 28 runs: 2 to 6 s each on 4 vCPUs, summing to 71 s.", "Its runs, timed or not, include those on the perfect crystal, and the semilocal search for the defect's structures."]}}